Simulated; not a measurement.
{"formula": "K2Co(SO4)2·6H2O", "space_group": "P2_1/c", "property": "magnetic ordering temperature, exchange couplings and magnons", "method": {"name": "r²SCAN+U (U = 2.3 eV on Co) fit to collinear orders' energies, with a classical Monte Carlo", "program": "The DFT code and UppASD 6.0.2", "known_error": "On oxides and fluorides with a U it was mostly too low, and came within a quarter of the measured ordering temperature for 7 of 9 in our first test but only 1 of 11 in a second, where it gave 0.1 to 2 times the measured one, and it was far too high for a ferromagnetic iodide."}, "notes": ["These values belong to the calculated collinear order, which may well not be the real one, and another order would have others.", "The couplings are from the energies of collinear orders, with the relaxed crystal held. 13 runs were made, in cells of up to 124 atoms. The k-meshes have 8 to 20 points.", "The model leaves out anisotropy, which can hold a collinear order against a small gain.", "The Curie–Weiss temperature is much rougher than an ordering temperature, and can have the wrong sign where couplings compete.", "A coupling's neighbours are the number of such pairs that an atom of its first site has, on average.", "With the same couplings, quantum spins S would have mean-field and Curie–Weiss temperatures (S + 1)/S times as large as these classical ones.", "With a U the couplings and magnons may still be too strong. Classical spins order too low, which can hide that in the temperature.", "The remaining notes are on the crystal's structure and ground state.", "In our tests on oxides, the gap in r²SCAN with a U missed measured ones by 0.5 eV on average, and was about as often too wide as too narrow.", "r²SCAN+U can choose the wrong magnetic order, or give one to a crystal that really has none."], "caution": "The crystal's structure or ground state is in some doubt; see the notes after the results.", "values": {"curie_temperature_K": null, "mean_field_temperature_K": null, "curie_weiss_temperature_K": 0.043, "model_keeps_the_order": false, "magnon_bandwidth_meV": null, "mean_spins_with_what_they_induce_μB": {"Co": 3.0}, "chief_couplings": [{"pair": "Co–Co", "distance_Å": 6.16, "neighbours": 2, "J_meV": 0.02}, {"pair": "Co–Co", "distance_Å": 7.54, "neighbours": 4, "J_meV": 0.0}]}, "structure": {"cell": {"a": 6.156, "b": 12.103, "c": 8.994, "beta": 104}, "sites": [["K", "4e", 0.3399, 0.1607, 0.6346], ["Co", "2a", 0, 0, 0], ["H", "4e", -0.0088, 0.1929, 0.8567], ["H", "4e", 0.078, 0.6021, 0.7702], ["H", "4e", 0.0907, 0.1217, 0.2566], ["H", "4e", 0.3201, 0.0833, 0.2254], ["H", "4e", 0.3358, 0.563, 0.3915], ["H", "4e", 0.3346, 0.646, 0.5265], ["S", "4e", 0.2793, 0.6327, 0.0858], ["O", "4e", 0.0283, 0.118, 0.8287], ["O", "4e", 0.0551, 0.6694, 0.102], ["O", "4e", 0.1697, 0.1101, 0.1756], ["O", "4e", 0.2584, 0.5747, 0.9388], ["O", "4e", 0.2971, 0.57, 0.4908], ["O", "4e", 0.3815, 0.5565, 0.2131], ["O", "4e", 0.4289, 0.7301, 0.094]], "relaxed_in": "r²SCAN+U (U = 2.3 eV on Co)", "starting_structure": "a measured one from the Crystallography Open Database"}, "ground_state": {"method": "r²SCAN+U", "program": "dft", "energy_above_hull_meV_per_atom": 0, "magnetic_order": "ferromagnetic", "kind_of_order_is_decided_in_this_method": false}, "notes_on_the_results": {"notes": ["They are fitted to E = −Σ J e·e over pairs of unit vectors, so a positive J favours parallel spins. There are 4 couplings, out to 9.0 Å, which take in those of longer bonds. Of the couplings, 2 are too small to tell from none, and taken as none. The fit misses the energies by 0.00 meV per spin, where those energies span 0.05 meV per spin.", "All of one atom's couplings add up to: Co +0.01 meV.", "Cooled in UppASD, the model ends in another collinear order, 0.02 meV per spin below this order. That gain is 78.1% of the cooled state's energy. In that state the Co–Co pairs at 7.54 Å that are parallel in this order have a mean cosine of −1.00.", "In a classical Monte Carlo (UppASD) the cooled state orders at 0.13 K, against 0.20 K in mean field. Since that state isn't the collinear order that was calculated, neither of its temperatures is given as a value.", "The remaining notes are on the crystal's structure and ground state.", "The magnetic order is undecided, since the lowest states are too close to rank with confidence."]}, "run_times": {"this_property": ["r²SCAN+U single point, 13 runs (spin-polarised): from 20 s (62 atoms, 20 k-points) to 55 s (124 atoms, 8 k-points) on 16 vCPUs (AMD EPYC), summing to 7.6 min.", "UppASD, classical Heisenberg Monte Carlo temperature scan with the model's ground state (2 spins and 6 couplings per cell, supercells of some thousands of spins): 40 s on 16 vCPUs (AMD EPYC).", "Together these used 2.2 vCPU-hours."]}}